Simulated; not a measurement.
{"formula": "CdSO4", "space_group": "Cmcm", "property": "large polarons", "method": {"name": "r²SCAN, by Fröhlich's model and Feynman's solution of it, from the band masses, the Born charges and the vibrations at Γ", "program": "dft", "known_error": "In our tests on six simple semiconductors and halides, the electrons' coupling lay within 20% of the value that follows from measurements in five (listed by Devreese, arXiv:cond-mat/0004497) and was half of it in CuCl (whose measured phonon we took from memory), and holes, edges of d or f bands and compounds of Pb, Bi or Po weren't tested."}, "notes": ["Masses are in electron masses, at the polar phonons' energy from each band edge, and α is the Fröhlich coupling. The model leaves out short-range forces, which can trap a carrier whatever its α.", "Here k is in the reciprocal vectors of the cell that is given.", "The remaining notes are on the crystal's structure and ground state.", "The gap in r²SCAN is typically 20 to 30% too narrow, by our tests."], "caution": "Some of these results are doubtful; see the notes after them.", "structure": {"cell": {"a": 5.346, "b": 8.223, "c": 7.178}, "sites": [["Cd", "4a", 0, 0, 0], ["S", "4c", 0, 0.36, 0.25], ["O", "8f", 0, 0.2644, 0.0783], ["O", "8g", 0.2274, 0.4673, 0.25]], "relaxed_in": "r²SCAN", "starting_structure": "a calculated one from the Materials Project"}, "values": {"electron_frohlich_coupling": 3.51, "electron_polaron_binding_meV": 138, "electron_polaron_mass_m_e": 0.97, "hole_frohlich_coupling": 6.76, "hole_polaron_binding_meV": null, "hole_polaron_mass_m_e": null, "mean_longitudinal_polar_phonon_meV": 37}, "ground_state": {"method": "r²SCAN", "program": "dft", "energy_above_hull_meV_per_atom": 0, "magnetic_order": "none"}, "notes_on_the_results": {"notes": ["ε∞ is 2.80 and ε₀ is 9.83, and 1/ε∞ − 1/ε₀, as a mean over directions, is 0.245. The longitudinal polar modes that screen most lie between 7 and 151 meV. One mean stands for them only roughly.", "Electrons, at Γ: the conductivity mass is 0.44, and α uses ⟨√m⟩² = 0.44. Summed over the polar modes, α is 3.51, and with a mean phonon of 37 meV the length √(ħ/2mω) is 15.2 Å. The polaron is bound by 138 meV, and its mass is 0.97.", "Holes, at the zone-boundary point k = (0, 1, 0): the conductivity mass is 1.6, and α uses ⟨√m⟩² = 1.7. Summed over the polar modes, α is 6.76, and with a mean phonon of 38 meV the length √(ħ/2mω) is 7.8 Å. The polaron is bound by 293 meV, and its mass is 29. The polaron's binding and mass count as no value, since so strongly coupled a carrier may well trap itself and hop, which a large polaron's model doesn't describe."]}, "run_times": {"this_property": ["r²SCAN DFPT Γ-point phonons, permittivity and Born charges with their ground state (12 atoms, 60 k-points, further k-points of its own for the field's response): 54 s on 4 vCPUs (Intel Xeon 6975P-C).", "r²SCAN single point with band energies, 3 runs (12 atoms, 60 k-points): from 7 s (bands at 6 k-points) to 14 s (bands at 56 k-points) on 4 vCPUs, summing to 30 s.", "Together these used 5.6 vCPU-minutes."]}}